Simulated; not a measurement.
{"formula": "Pt9CuGa2", "space_group": "P4/mmm", "property": "relaxed structure and formation energy", "method": {"name": "r²SCAN", "program": "our DFT code", "known_error": "On alloys and other crystals with few anions or none in our tests, it missed measured formation enthalpies by 0.05 eV per atom and volumes by 1.5% on average. Its competing phases and elements may have used any of our builds. Put on one zero, their energies agreed within 0.13 meV per atom in nine of ten, but about one magnetic run in fifty ended in another state."}, "notes": ["A learned potential took the relaxation's first steps, and DFT finished it. No distortion of lower symmetry was looked for, except any that an order of spins or orbitals brings, so the crystal may be unstable against one.", "The values with spin–orbit coupling rest on a further run, with no atom moved. All the others leave it out. In our tests on six compounds, our DFT code and VASP differed by 0.01 eV per atom on average in the coupling's effect on the formation energy.", "The hull is built from a list of measured and predicted phases of these elements, in the same method. Most of those were relaxed by a learned potential and then loosely by DFT, which in a few left the potential's cell as it was.", "In our tests the cohesive energies of 22 transition metals missed by 0.4 eV per atom on average, and a compound carries its elements' errors in proportion.", "The states at the Fermi level are averaged over about 0.1 eV.", "A label such as Pt1 counts that element's sites, in the structure's order.", "The formation energy is relative to fcc Pt, fcc Cu and α-Ga.", "Our list of phases has no other structure of this formula, so none was compared."], "values": {"formation_energy_eV_per_atom": -0.328, "energy_above_hull_meV_per_atom": 38, "cohesive_energy_eV_per_atom": 5.39, "band_gap_eV": 0.0, "states_at_fermi_level_per_eV_per_atom": 0.91, "unenhanced_sommerfeld_coefficient_mJ_per_K2_per_mol_of_atoms": 2.14, "density_g_per_cm3": 18.35, "volume_Å3_per_atom": 14.77, "magnetic_order": "none", "formation_energy_with_spin_orbit_eV_per_atom": -0.301, "band_gap_with_spin_orbit_eV": 0.0, "states_at_fermi_level_with_spin_orbit_per_eV_per_atom": 0.96, "dimensions_of_bonding": 3, "is_polar": false, "nearest_neighbours_Å": {"Pt–Cu": 2.74, "Pt–Ga": 2.74, "Pt–Pt": 2.74}, "neighbours": {"Pt1": "8 Pt at 2.74 Å and 4 Cu at 2.75 Å [cuboctahedron]", "Pt2": "8 Pt (4 at 2.75 and 4 at 2.76 Å) and 4 Ga at 2.79 Å [cuboctahedron]", "Pt3": "4 Ga at 2.75 Å and 8 Pt (4 at 2.76 and 4 at 2.77 Å) [cuboctahedron]", "Pt4": "2 Ga at 2.74 Å, 8 Pt (2 at 2.74, 4 at 2.75 and 2 at 2.77 Å) and 2 Cu at 2.74 Å [cuboctahedron]", "Cu": "12 Pt (8 at 2.74 and 4 at 2.75 Å) [cuboctahedron]", "Ga": "12 Pt (4 at 2.74, 4 at 2.75 and 4 at 2.79 Å) [cuboctahedron]"}, "shortest_distances_of_other_pairs_Å": {"Cu–Ga": 3.86, "Cu–Cu": 3.89, "Ga–Ga": 3.89}, "lowest_mixture_of_other_formulas": [{"formula": "Pt3Ga", "space_group": "P4/mbm", "share_of_atoms": 0.667, "formation_energy_eV_per_atom": -0.48, "structure_is_from": "the Materials Project"}, {"formula": "Pt3Cu", "space_group": "Cmmm", "share_of_atoms": 0.333, "formation_energy_eV_per_atom": -0.141, "structure_is_from": "Alexandria"}], "energy_above_that_mixture_meV_per_atom": 38}, "structure": {"cell": {"a": 3.892, "c": 11.699}, "sites": [["Pt", "1a", 0, 0, 0], ["Pt", "2e", 0, 0.5, 0.5], ["Pt", "2g", 0, 0, 0.3331], ["Pt", "4i", 0, 0.5, 0.1651], ["Cu", "1c", 0.5, 0.5, 0], ["Ga", "2h", 0.5, 0.5, 0.3297]], "relaxed_in": "r²SCAN", "before_relaxation": {"source": "a calculated one from the Alexandria database", "space_group": "P4/mmm", "cell": {"a": 3.932, "c": 11.808}, "sites": [["Pt", "1a", 0, 0, 0], ["Pt", "2e", 0, 0.5, 0.5], ["Pt", "2g", 0, 0, 0.3333], ["Pt", "4i", 0, 0.5, 0.165], ["Cu", "1c", 0.5, 0.5, 0], ["Ga", "2h", 0.5, 0.5, 0.3298]]}}, "notes_on_the_results": {"notes": ["No lower state came from starting with parallel or opposed spins."]}, "run_times": {"relaxation_and_ground_state": ["The learned potential PET-MAD, first guess at the structure, which DFT may not use (12 atoms): 10 s on 4 vCPUs (AMD EPYC).", "Our DFT code, r²SCAN single point, 11 runs (12 atoms): from 13 s (243 k-points, light settings) to 45 s (486 k-points) on 4 vCPUs (Intel Xeon), summing to 5.5 min.", "Our DFT code, r²SCAN single point, 2 runs (12 atoms, 243 k-points, spin-polarised, light settings): 9 to 15 s each on 16 vCPUs (AMD EPYC).", "Our DFT code, r²SCAN relaxation, 2 runs (12 atoms): 8 s (200 k-points, 5 steps) and 22 s (486 k-points, 4 steps) on 16 vCPUs.", "Our DFT code, r²SCAN single point with band energies (12 atoms, 256 k-points, bands at 126 k-points): 17 s on 16 vCPUs (Intel Xeon).", "Our DFT code, r²SCAN single point with density of states (12 atoms, 128 k-points, 1,024-point k-mesh for the density of states): 39 s on 4 vCPUs (Intel Xeon).", "Our DFT code, r²SCAN+SOC single point with density of states (12 atoms, 128 k-points, 1,024-point k-mesh for the density of states): 27 s on 16 vCPUs (Intel Xeon).", "Together these used 51 vCPU-minutes."]}}